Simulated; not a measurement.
{"formula": "LaRu2Si2", "space_group": "I4/mmm", "property": "surface energy and work function", "of": {"face": "(1 0 3)", "termination": "Ru, with Si at 0.46 Å beneath it as cut"}, "method": {"name": "r²SCAN on a slab", "program": "dft", "known_error": "In our r²SCAN tests, work functions were 0.2 eV too low on average and up to 0.7 (37 faces of 16 crystals), and five elements' mean surface energies within 21% of measurement; compounds' are untested."}, "notes": ["The surface stress is rough: in our test on one face of a metal, it went from 0.8 to 1.9 N/m with the mesh and the thickness.", "The cut breaks 17.6 La–Ru (3.27 Å), 11.7 La–Si (3.31 Å), 5.9 Ru–Ru (2.99 Å) and 5.9 Ru–Si (2.38 Å) bonds per nm², for the two new faces together.", "The slab is bare and stoichiometric. A learned potential (PET-OMat) chose its cut and starting positions, from which r²SCAN relaxed it. A reconstruction may have been missed, and no other thickness was tried."], "values": {"surface_energy_J_per_m2": 1.66, "work_function_eV": 3.91, "tensile_surface_stress_averaged_over_directions_N_per_m": 1.0, "outer_atoms_move_out_from_slab_middle_A": {"Ru": -0.18}}, "structure": {"cell": {"a": 4.228, "c": 10}, "sites": [["La", "2a", 0, 0, 0], ["Ru", "4d", 0, 0.5, 0.25], ["Si", "4e", 0, 0, 0.3583]], "relaxed_in": "r²SCAN", "starting_structure": "a calculated one from the Materials Project", "slab": {"atoms": 30, "thickness_A": 15.7, "surface_cell": {"a": 4.23, "b": 8.35, "gamma": 104.7}}}, "ground_state": {"method": "r²SCAN", "program": "dft", "energy_above_hull_meV_per_atom": 0, "magnetic_order": "none"}, "run_times": {"this_property": ["The learned potential PET-OMat, first guess at the structure, which DFT may not use (5 atoms): 12 s on 4 vCPUs (AMD EPYC).", "The learned potential PET-OMat, screening and relaxations of candidate slabs, 3 runs (at most 112 atoms): from 32 s (1 face) to 75 s (12 faces) on 16 vCPUs, summing to 2.4 min.", "r²SCAN relaxation in a fixed cell (15 atoms, 81 k-points, cell with vacuum, 5 steps): 36 s on 4 vCPUs (Intel Xeon 6975P-C).", "r²SCAN relaxation in a fixed cell, 4 runs (cell with vacuum): from 19 s (30 atoms, 49 k-points, 4 steps) to 60 s (40 atoms, 35 k-points, 6 steps) on 16 vCPUs (AMD EPYC), summing to 2.6 min.", "r²SCAN single point, 6 runs: from 13 s (5 atoms, 13×13×13 k-mesh) to 2.4 min (30 atoms, 100 k-points, cell with vacuum) on 4 vCPUs, summing to 6.0 min.", "r²SCAN single point, 4 runs: from 32 s (20 atoms, 169 k-points, cell with vacuum) to 1.9 min (40 atoms, 70 k-points, cell with vacuum) on 16 vCPUs (AMD EPYC), summing to 3.8 min.", "Together these used 2.8 vCPU-hours.", "These runs were for 5 cuts of its faces together."]}}